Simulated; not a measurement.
{"formula": "Ti3Rh4In", "space_group": "R-3m", "property": "optical response and colour of a metal", "method": {"name": "r²SCAN", "program": "dft", "known_error": "In our tests on 21 metals, its reflectance near 633 nm missed the measured one by 4 percentage points in the median, but by 19 to 28 in copper, TiN and AuAl₂, and in an earlier test by 38 in VN."}, "notes": ["The spectrum is that of independent particles, without local fields or spin–orbit coupling. The free electrons' damping isn't calculated, but taken as 0.1 eV. The transitions between bands are smeared by 0.1 eV, and their lifetimes, which would smooth peaks and dips, are left out.", "A reflectance is a flat surface's at normal incidence, and the colour is that of its mirror reflection in daylight. They and ε are means over polarisations. The film is free-standing and has that mean ε, and the sunlight is AM1.5G. The sphere is far smaller than the wavelength, and a value for a range is a mean over photon energy. The dip is the lowest clear local minimum from 390 to 750 nm, and its place is only rough.", "The lowest plasmon is taken as the first energy at which ε₁ rises through zero with an ε₂ under 2, or under 5 if that zero is sharp. The strongest peak of energy loss can lie far higher. Over 8 eV ε₁ often grazes zero, so the plasmon can be many eV wide, and another zero could have counted. Its energy hasn't been tested against measurement."], "values": {"unscreened_plasma_energy_of_free_electrons_eV": 3.25, "least_unscreened_plasma_energy_over_polarisations_eV": 3.01, "polarisation_of_plasmon_and_onset": "along c", "lowest_plasmon_eV": 12.2, "interband_onset_eV": null, "reflectance_percent": {"450 nm": 49, "550 nm": 46, "633 nm": 46, "650 nm": 47}, "permittivity_at_633_nm": {"ε1": 7.2, "ε2": 17}, "dip_in_reflectance": {"wavelength_nm": 600, "reflectance_percent": 45}, "interband_ε2": {"0.5 eV": 62, "0.75 eV": 39, "1 eV": 23, "1.25 eV": 23, "1.5 eV": 23, "2 eV": 16, "3 eV": 25, "5 eV": 11}, "colour_CIELAB": {"L*": 73, "a*": 1, "b*": -4, "C*": 4}, "sunlight_absorbed_by_an_opaque_piece_percent": 47, "daylight_through_a_10_nm_film_percent": 25, "width_of_hyperbolic_range_eV": 0.0, "absorption_of_a_small_sphere_in_water_um2_per_um3": {"400 to 700 nm": 8.8, "700 to 1350 nm": 5.3}, "mean_interband_ε2_from_800_to_2500_nm": 31}, "structure": {"cell": {"a": 4.369, "c": 22.342}, "sites": [["Ti", "3a", 0, 0, 0], ["Ti", "6c", 0, 0, 0.2481], ["Rh", "6c", 0, 0, 0.1095], ["Rh", "6c", 0, 0, 0.3685], ["In", "3b", 0, 0, 0.5]], "relaxed_in": "r²SCAN", "starting_structure": "a guess, made by putting other elements into another crystal's structure, and relaxing or resizing it with learned potentials"}, "ground_state": {"method": "r²SCAN", "program": "dft", "energy_above_hull_meV_per_atom": 3, "magnetic_order": "none"}, "notes_on_the_results": {"notes": ["The free electrons' plasma energy is 3.25 eV (3.0 across c and 3.7 along c). The plasmon is given for light polarised along c, where the crystal conducts best. That polarisation's ε₁ first rises through zero at 1.06 eV, but with an ε₂ of 19 that is too damped to count as a plasmon. The lowest zero that is sharp, or has little loss, is the plasmon at 12.20 eV.", "Up to 8 eV, the mean ε₂ of the transitions between bands has a local peak of 28 at 3.2 eV. For light polarised along c, the ε₂ of the transitions between bands is already over 1 at 0.3 eV, the lowest energy that is looked at, so no onset is given. A clear window, in which it stays under 1 just above the plasmon, is looked for only where the plasmon lies under 5 eV.", "At 633 nm, depending on the polarisation, it reflects 45% across c and 48% along c, a contrast of 3 points.", "The absorption of a small sphere of it in water has no strong, clear peak between 0.5 and 5 eV, but rises to 43 μm² per μm³ by 5 eV. The sphere's plasmon needs ε₁ near −3.5 and a small ε₂.", "From 3.36 eV to 3.93 eV, ε₁ is negative for one polarisation and positive for another, and that is the widest of several such stretches. But to count as hyperbolic it has to be larger in size than ε₂ in both, and no such range is 0.05 eV wide. Within that stretch it comes nearest at 3.49 eV, where ε is −3.0 + 26i across c and 2.6 + 23i along c."]}, "run_times": {"this_property": ["r²SCAN single point with independent-particle optics (8 atoms, 500 k-points, 132 bands, k·p interpolation between the k-points): 89 s on 4 vCPUs (AMD EPYC)."]}}